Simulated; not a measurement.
{"formula": "KVO3", "space_group": "Pbcm", "property": "relaxed structure and ground state", "method": {"name": "revPBE", "program": "dft", "in_general": "The crystal is relaxed with density functional theory in a plane-wave PAW code, using revPBE, a GGA functional, with spin. DFT starts from a learned potential's guess (PET-MAD or PET-OMat) where that lies near the starting structure, and from the starting structure too where the guess goes far. A few collinear magnetic orders are tried wherever a moment survives, and the relaxation keeps the starting symmetry unless such an order lowers it. All this is at 0 K, for perfectly ordered crystals, without zero-point energy, spin–orbit coupling, a Hubbard U or long-range dispersion forces."}, "values": {"volume_Å3_per_atom": 18.33, "density_g_per_cm3": 2.5, "formation_energy_eV_per_atom": -2.276, "band_gap_eV": 3.0, "least_direct_gap_eV": 3.02, "magnetic_order": "none"}, "structure": {"cell": {"a": 5.533, "b": 11.401, "c": 5.812}, "sites": [["K", "4d", 0.0525, 0.1042, 0.25], ["V", "4d", 0.4963, 0.8349, 0.25], ["O", "4c", 0.4054, 0.25, 0], ["O", "4d", 0.1986, 0.8547, 0.25], ["O", "4d", 0.3609, 0.4618, 0.25]], "relaxed_in": "revPBE", "starting_structure": "a measured one from the Crystallography Open Database", "before_relaxation": {"space_group": "Pbcm", "cell": {"a": 5.176, "b": 10.794, "c": 5.68}, "sites": [["K", "4d", 0.0643, 0.1046, 0.25], ["V", "4d", 0.4765, 0.8383, 0.25], ["O", "4c", 0.4112, 0.25, 0], ["O", "4d", 0.1602, 0.8514, 0.25], ["O", "4d", 0.3893, 0.4759, 0.25]]}}, "measured": ["Measured at an unlisted temperature: a = 5.176 Å, b = 10.794 Å and c = 5.680 Å (Hawthorne and Calvo, Journal of Solid State Chemistry 22, 157, 1977; COD 1527491). The relaxed volume is 15.5% larger. In the measured cell, the relaxed fractional coordinates put every atom within 0.22 Å of its measured place."], "notes_on_the_results": {"notes": ["Relaxed KVO₃: space group Pbcm, 20 atoms in the primitive cell, 18.33 Å³ per atom, 2.50 g/cm³", "Neighbours: K has 9 O at 2.80 to 3.45 Å [1 more O at 3.63 Å]. V has 4 O (1 at 1.65, 1 at 1.66 and 2 at 1.83 Å) [VO₄ tetrahedron, uneven bonds, angles 105 to 112°]. O1 has 2 V at 1.83 Å (145° apart) and 2 K at 2.95 Å. O2 has 1 V at 1.66 Å and 4 K (1 at 2.96, 1 at 3.18 and 2 at 3.26 Å). O3 has 1 V at 1.65 Å and 3 K (1 at 2.80 and 2 at 3.45 Å). The shortest V–V distance is 3.49 Å, K–V 3.63 Å and K–K 3.80 Å.", "Formation energy: −2.276 eV per atom, from bcc K (space group Im-3m), bcc V (space group Im-3m) and O₂ molecules.", "Magnetism: no moments survive from a start with parallel spins.", "Band gap (revPBE): 3.00 eV, indirect, from a point near k = (0.5, 0, 0.37) to the zone-boundary point k = (0.5, 0, 0). The least direct gap is 3.02 eV, at the zone-boundary point k = (0.5, 0, 0). Here k is in the reciprocal axes of the conventional cell."]}, "run_times": {"this_calculation": ["revPBE single point, 2 runs (20 atoms): 12 s (36 k-points, spin-polarised) and 14 s (120 k-points) on 4 vCPUs (AMD EPYC).", "revPBE relaxation (20 atoms, 36 k-points, 8 steps): 21 s on 4 vCPUs (AMD EPYC).", "revPBE single point with band energies (20 atoms, 24 k-points, bands at 58 k-points): 7 s on 16 vCPUs (AMD EPYC).", "revPBE single point with band energies, 2 runs (20 atoms, 24 k-points): 8 s (bands at 6 k-points) and 10 s (bands at 16 k-points) on 4 vCPUs (AMD EPYC).", "Together these used 6.2 vCPU-minutes."]}}